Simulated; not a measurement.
{"formula": "NiTiTeO6", "space_group": "P-31c", "property": "infrared spectrum", "method": {"name": "r²SCAN+U (U = 2.4 eV on Ni and 1.4 eV on Ti), from the harmonic vibrations at Γ and the Born charges, with those charges from Berry phases, and with the electronic permittivity in HSE06", "program": "dft", "known_error": "In our tests of r²SCAN on 200 measured infrared and Raman lines of 41 crystals, half of the frequencies were within 1.6% and nine in ten within 7%, soft ones worst, but no intensity was compared with a measurement; none of those tests was on a magnet."}, "notes": ["In our tests HSE06's electronic permittivity was 5% below the measured one in MnO, and 7 to 25% below PBEsol+U's in four oxides.", "By symmetry, the optical modes are 3A1g + 8Eg, seen in Raman spectra alone; 5A2u + 9Eu, seen in infrared spectra alone; and 4A1u + 5A2g, seen in neither.", "Only a few kinds of bond are examined in naming a mode's motion, so it may also stretch others.", "The lines are at their harmonic, transverse frequencies. Stability away from Γ wasn't calculated. Intensities are areas, averaged over directions and for a mole of the formula as it's written. A relative one has the largest as 100, and is null where symmetry forbids the line. Brackets give the direction of the field that is absorbed. Only the main shares of the kinetic energy are given.", "The values leave out spin–orbit coupling.", "The remaining notes are on the crystal's structure and ground state.", "In our tests on oxides of divalent Mn or Ni, the gap in r²SCAN with a U was mostly too narrow, by up to 1.8 eV.", "r²SCAN+U can choose the wrong magnetic order, or give one to a crystal that really has none."], "caution": "Some of these results are doubtful; see the notes after them.", "values": {"infrared_active_lines": 14, "strongest_line_cm-1": 328, "its_intensity_km_per_mol": 2886, "total_intensity_km_per_mol": 8606, "highest_polar_longitudinal_frequency_cm-1": 757, "lines": [{"frequency_cm-1": 92, "symmetry": "Eg", "relative_intensity": null, "raman_active": true, "kinetic_energy": "Te 51%, O 31%, Ti 19%"}, {"frequency_cm-1": 99, "symmetry": "A2g", "relative_intensity": null, "raman_active": false, "kinetic_energy": "Te 60%, Ti 35%"}, {"frequency_cm-1": 116, "symmetry": "A2u (∥ c)", "relative_intensity": 3, "raman_active": false, "kinetic_energy": "Ti 51%, Te 38%"}, {"frequency_cm-1": 163, "symmetry": "Eu (⊥ c)", "relative_intensity": 2, "raman_active": false, "kinetic_energy": "Ni 92%"}, {"frequency_cm-1": 166, "symmetry": "A2g", "relative_intensity": null, "raman_active": false, "kinetic_energy": "Ti 45%, O 30%, Te 24%"}, {"frequency_cm-1": 192, "symmetry": "A2u (∥ c)", "relative_intensity": 7, "raman_active": false, "kinetic_energy": "Ni 71%, O 15%"}, {"frequency_cm-1": 193, "symmetry": "Eu (⊥ c)", "relative_intensity": 3, "raman_active": false, "kinetic_energy": "Ni 81%"}, {"frequency_cm-1": 209, "symmetry": "A1u", "relative_intensity": null, "raman_active": false, "kinetic_energy": "Ni 97%"}, {"frequency_cm-1": 244, "symmetry": "Eu (⊥ c)", "relative_intensity": 0, "raman_active": false, "kinetic_energy": "O 93%"}, {"frequency_cm-1": 279, "symmetry": "A2u (∥ c)", "relative_intensity": 0, "raman_active": false, "kinetic_energy": "O 90%"}, {"frequency_cm-1": 294, "symmetry": "Eg", "relative_intensity": null, "raman_active": true, "kinetic_energy": "O 90%"}, {"frequency_cm-1": 325, "symmetry": "A2g", "relative_intensity": null, "raman_active": false, "kinetic_energy": "O 96%"}, {"frequency_cm-1": 328, "symmetry": "Eu (⊥ c)", "relative_intensity": 100, "raman_active": false, "kinetic_energy": "O 75%, Ti 19%"}, {"frequency_cm-1": 345, "symmetry": "Eg", "relative_intensity": null, "raman_active": true, "kinetic_energy": "O 70%, Ti 27%"}, {"frequency_cm-1": 371, "symmetry": "Eu (⊥ c)", "relative_intensity": 2, "raman_active": false, "kinetic_energy": "Ti 52%, Te 29%, O 15%"}, {"frequency_cm-1": 375, "symmetry": "Eg", "relative_intensity": null, "raman_active": true, "kinetic_energy": "Ti 40%, Te 30%, O 30%"}, {"frequency_cm-1": 379, "symmetry": "A1u", "relative_intensity": null, "raman_active": false, "kinetic_energy": "O 98%"}, {"frequency_cm-1": 412, "symmetry": "A1g", "relative_intensity": null, "raman_active": true, "kinetic_energy": "O 100%"}, {"frequency_cm-1": 463, "symmetry": "Eu (⊥ c)", "relative_intensity": 95, "raman_active": false, "kinetic_energy": "O 91%", "motion": "stretches Ti–O"}, {"frequency_cm-1": 476, "symmetry": "Eg", "relative_intensity": null, "raman_active": true, "kinetic_energy": "O 95%", "motion": "stretches Ti–O"}, {"frequency_cm-1": 505, "symmetry": "Eg", "relative_intensity": null, "raman_active": true, "kinetic_energy": "O 99%", "motion": "stretches Ti–O"}, {"frequency_cm-1": 516, "symmetry": "Eu (⊥ c)", "relative_intensity": 29, "raman_active": false, "kinetic_energy": "O 97%", "motion": "stretches Ti–O"}, {"frequency_cm-1": 517, "symmetry": "A2u (∥ c)", "relative_intensity": 24, "raman_active": false, "kinetic_energy": "O 80%", "motion": "stretches Ti–O"}, {"frequency_cm-1": 528, "symmetry": "A2g", "relative_intensity": null, "raman_active": false, "kinetic_energy": "O 94%", "motion": "stretches Ti–O and Te–O"}, {"frequency_cm-1": 581, "symmetry": "Eg", "relative_intensity": null, "raman_active": true, "kinetic_energy": "O 95%", "motion": "stretches Te–O"}, {"frequency_cm-1": 588, "symmetry": "Eu (⊥ c)", "relative_intensity": 8, "raman_active": false, "kinetic_energy": "O 97%", "motion": "stretches Te–O"}, {"frequency_cm-1": 604, "symmetry": "A2u (∥ c)", "relative_intensity": 22, "raman_active": false, "kinetic_energy": "O 83%", "motion": "stretches Te–O"}, {"frequency_cm-1": 653, "symmetry": "A1u", "relative_intensity": null, "raman_active": false, "kinetic_energy": "O 99%", "motion": "stretches Ti–O"}, {"frequency_cm-1": 655, "symmetry": "A1g", "relative_intensity": null, "raman_active": true, "kinetic_energy": "O 100%", "motion": "stretches Ti–O"}, {"frequency_cm-1": 657, "symmetry": "Eg", "relative_intensity": null, "raman_active": true, "kinetic_energy": "O 91%", "motion": "stretches Te–O"}, {"frequency_cm-1": 670, "symmetry": "Eu (⊥ c)", "relative_intensity": 5, "raman_active": false, "kinetic_energy": "O 92%", "motion": "stretches Te–O"}, {"frequency_cm-1": 678, "symmetry": "A1g", "relative_intensity": null, "raman_active": true, "kinetic_energy": "O 100%", "motion": "stretches Te–O"}, {"frequency_cm-1": 680, "symmetry": "A1u", "relative_intensity": null, "raman_active": false, "kinetic_energy": "O 100%", "motion": "stretches Te–O"}, {"frequency_cm-1": 725, "symmetry": "A2g", "relative_intensity": null, "raman_active": false, "kinetic_energy": "O 75%", "motion": "stretches Te–O and Ti–O"}]}, "structure": {"cell": {"a": 5.072, "c": 8.847}, "sites": [["Ni", "2b", 0, 0, 0], ["Ti", "2c", "1/3", "2/3", 0.25], ["Te", "2d", "2/3", "1/3", 0.25], ["O", "12i", 0.0059, 0.3554, 0.6324]], "relaxed_in": "r²SCAN+U (U = 2.4 eV on Ni and 1.4 eV on Ti)", "starting_structure": "a calculated one from the Alexandria database"}, "ground_state": {"method": "r²SCAN+U", "program": "dft", "energy_above_hull_meV_per_atom": 56, "magnetic_order": "antiferromagnetic"}, "notes_on_the_results": {"notes": ["The second strongest line, at 463 cm⁻¹, is 95% as strong as the strongest, so a small error could make them change places.", "The Born charges, as means over directions and each element's atoms, are 2.52 for Ni, 5.27 for Ti, 5.10 for Te and −2.15 for O. A line's dipole needn't follow from the mean Born charges, since their principal values run from 3.50 to 6.16 for Ti, from 3.38 to 5.97 for Te and from −3.17 to −1.10 for O."]}, "run_times": {"this_property": ["r²SCAN+U finite-difference Γ-point phonons with their ground state (18 atoms, 48 k-points, spin-polarised): 3.2 min on 16 vCPUs (Intel Xeon).", "r²SCAN+U single point with Berry-phase polarisation (18 atoms, 75 k-points, spin-polarised): 20 s on 4 vCPUs (Intel Xeon).", "r²SCAN+U single point with Berry-phase polarisation, 9 runs (18 atoms, 75 k-points, spin-polarised): 10 to 21 s each on 16 vCPUs, summing to 2.3 min.", "HSE06 single point (18 atoms, 18 k-points, spin-polarised): 25 s on 16 vCPUs (Intel Xeon).", "HSE06 DFPT permittivity and Born charges with their ground state (18 atoms, 18 k-points, further k-points of its own for the field's response, spin-polarised): 4.6 min on 16 vCPUs (AMD EPYC).", "Together these used 2.8 vCPU-hours."]}}